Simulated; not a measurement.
{"formula": "AlF3", "space_group": "P4/nmm", "property": "point defect", "of": {"defect": "Cl on F's site", "site": ["F", "8j", 0.1212, 0.1212, 0.0909]}, "method": {"name": "r²SCAN supercell at one k-point, searched from several starting structures in PBEsol, relaxed in VASP, given its energies by single points in our DFT code, corrected for its size, and set against HSE06's band edges", "program": "VASP 6.6.1 for the supercells' structures, with our DFT code for their energies, our DFT code for the band edges and the permittivity, and pydefect 0.10.1 for the correction", "known_error": "This sort of defect wasn't checked systematically, but donors' levels deeper than 0.1 eV were 0.4 eV from measured ones on average, and anion vacancies' 0.6 eV; formation energies were 0.5 eV off for Schottky and Frenkel pairs, nearly all in halides, and a like calculation of neutral oxygen vacancies was 0.8 eV off. All those tests but the oxygen vacancies' had VASP's energies for the supercells, and not our DFT code's. The cells weren't relaxed again in our DFT code, which would usually change the energies only slightly. A capture's relaxation and emission peak are more sensitive to that."}, "notes": ["The remaining notes are on the crystal's structure and ground state.", "A real form can lie above another if it is made at high pressure or temperature. DFT can also misrank two forms, as r²SCAN puts rutile above anatase, and hcp Co above bcc.", "The gap of a halide in r²SCAN is typically 25 to 35% too narrow, by our tests."], "values": {"host_band_gap_eV": 10.03, "stable_charges": [2, 1, 0], "transition_levels": [{"charges": "+2/+1", "above_valence_band_eV": 0.34, "below_conduction_band_eV": 9.68}, {"charges": "+1/0", "above_valence_band_eV": 1.81, "below_conduction_band_eV": 8.21}], "formation_energy_with_fermi_level_at_valence_band_top_eV": {"+2": null, "+1": -1.58, "0": 0.23}, "formation_energy_with_fermi_level_in_mid_gap_eV": 0.23, "growth_for_these_energies": {"favours_the_defect": "most", "chemical_potentials_from_elements_at_0_K_eV": {"Cl": -2.38, "F": -5.13}, "in_equilibrium_with": ["solid AlCl₃ from the Materials Project"]}, "unpaired_electrons": {"+2": null, "+1": 1, "0": 0}, "capture_of_a_carrier": {"charge_before": 1, "captures": "electron", "zero_phonon_line_eV": 8.21, "relaxation_energy_eV": null, "mean_phonon_energy_meV": null, "huang_rhys_factor": null, "classical_barrier_to_nonradiative_capture_eV": null, "emission_peak_if_radiative_eV": null, "emission_width_at_300_K_eV": null}}, "structure": {"origin_choice": 2, "cell": {"a": 10.2, "c": 7.188}, "sites": [["Al", "2c", 0.25, 0.25, 0.0907], ["Al", "2c", 0.25, 0.25, 0.5876], ["Al", "4d", 0, 0, 0], ["Al", "8i", 0.25, 0.5864, 0.6715], ["F", "2c", 0.25, 0.25, 0.3378], ["F", "2c", 0.25, 0.25, 0.8412], ["F", "4f", 0.75, 0.25, 0.2448], ["F", "8h", 0.1267, 0.8733, 0.5], ["F", "8i", 0.25, 0.0764, 0.5887], ["F", "8j", 0.1212, 0.1212, 0.0909], ["F", "16k", 0.0516, 0.6225, 0.1629]], "relaxed_in": "r²SCAN", "starting_structure": "a measured one from the Crystallography Open Database"}, "ground_state": {"method": "r²SCAN", "program": "our DFT code", "energy_above_hull_meV_per_atom": 23, "magnetic_order": "none"}, "notes_on_the_results": {"notes": ["Charges from +2 to −2 were calculated, in a supercell of 128 atoms whose images lie 12.5 Å apart. There, at one mean-value k-point, away from Γ, VASP relaxed 18 defect structures with PBEsol, and then, with r²SCAN, the best at each charge that the defect held. A relaxation stops, often at its first step in the second functional, once it is predicted to gain under 4 meV more in the first or 8 meV in the second, and that gain is counted. One that runs out of steps may have up to 50 meV left. The size correction (after Kumagai and Oba) uses a static permittivity of 4.4 to 4.8 by axis. Of three sites it is on the one that is lowest at a charge of 0, by 0.39 and 1.55 eV in PBEsol. Its other charges were started only there, and on another site its levels may differ. Of the seven sites that F has, only three were calculated.", "Aligned by the mean electrostatic potential, HSE06's valence-band top lies 1.17 eV below r²SCAN's, and its conduction-band bottom 0.25 eV above r²SCAN's, whose gap is 8.61 eV with the supercell's settings. Unless it is said below, a deep level stays put while those edges move, so its depth changes by that edge's shift.", "The formation energies and levels are from single points in our DFT code with r²SCAN, at the same k-point, on the structures that VASP relaxed: the perfect cell's and the defect's at charges of +2, +1 and 0. The elements' energies are our DFT code's too, as the chemical potentials are. The structures, the spins, the orbitals that decide which states count and the relaxation that follows a capture are VASP's. So are r²SCAN's own gap and band edges above, and the energy by which the perfect crystal traps a carrier, which therefore compares only roughly with the energies here.", "At a charge of 0, it has 2 Al at 2.27 Å and 1 F at 2.70 Å, where F had 2 Al at 1.86 Å and 1 F at 2.57 Å, and lies 0.7 Å off the site. At a charge of +1, with one unpaired electron and 81% of the atoms' spin on one Cl, it has 2 Al at 2.46 Å and 7 F at 2.65 to 2.98 Å, where F had 2 Al at 1.86 Å and 7 F at 2.54 to 2.64 Å, and lies 0.8 Å off the site. At a charge of +2, it has 2 F at 1.87 to 1.99 Å, where F had 2 Al at 1.86 Å (of which 2 Al are now 2.45 to 2.68 Å away), and lies 0.9 Å off the site, and one F atom has moved 0.8 Å towards the defect's site.", "At a charge of +1 the defect can capture an electron from the conduction-band bottom, which frees 8.21 eV. The energy that the atoms then give to phonons is too sensitive to the small forces that were left on the initial structure, so it isn't given, and nor is what follows from it. Any error in HSE06's gap passes into these energies.", "Cl₂ and F₂ are taken as no richer than at 1000 K and 1 bar, and all else is at 0 K. With the Fermi level near enough to the valence-band top its energy is below zero, so it would form until it had pushed the Fermi level back.", "The size correction reaches 1.6 eV, so the energy at a charge of +2 is less sure. The level (+2/+1) lies inside r²SCAN's own valence band, and would leave the gap if it moved with that edge to HSE06's. By this method, the last hole at a charge of +2 and +1 is bound hardly more deeply, if at all, than one that traps itself in the perfect crystal, which gains 1.93 eV with its self-interaction avoided. So it may belong or pass to the host, and those charges may not be stable. An electron that might trap itself beside it wasn't sought. Only the nearest neighbours are listed, so longer bonds may be left out. HSE06 often makes so wide a gap too narrow, by a few tenths of an eV or, in the widest, by over 2 eV, so levels may lie further from one edge or both than is given, and one just inside the true gap may be missed. The edges' error also passes into the formation energies of charged states, and of those with a shallow or localised carrier.", "With two or more holes, this defect may have a lower structure than the search found, since the atoms around it can then bond or move in more ways than were tried. So the values that this is likeliest to change aren't given, and the others are for the structures that were found.", "The remaining notes are on the crystal's structure and ground state.", "The crystal lies 23 meV per atom above another structure of this formula, a measured one (COD 1000467) in space group R-3c."]}, "run_times": {"this_property": ["Our DFT code, r²SCAN single point, 5 runs: from 34 s (64 atoms, 16 k-points) to 1.7 min (128 atoms, 1 k-point) on 4 vCPUs, summing to 5.7 min.", "Our DFT code, HSE06 single point (64 atoms, 8 k-points): 1.8 min on 32 vCPUs (AMD EPYC).", "Our DFT code, r²SCAN single point with band energies (64 atoms, 36 k-points, bands at 4 k-points): 17 s on 16 vCPUs (AMD EPYC).", "Our DFT code, r²SCAN DFPT Γ-point phonons, permittivity and Born charges with their ground state (64 atoms, 16 k-points, further k-points of its own for the field's response): 3.8 min on 16 vCPUs (AMD EPYC).", "pydefect, finite-size charge corrections, 16 runs: 2 to 3 s each on 4 vCPUs (AMD EPYC), summing to 33 s.", "Its runs, timed or not, include those on the perfect crystal, and any on an element, but not those behind its hull of competing phases."]}}